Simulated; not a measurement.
{"formula": "RaCm2F8", "space_group": "C2/m", "property": "refractive index and optical absorption", "method": {"name": "r²SCAN by independent particles, moved to HSE06's gap, without excitons, local fields, phonons or spin–orbit coupling", "program": "dft", "known_error": "We have no test on magnets, and in our tests on 54 other crystals with direct gaps over 1.2 eV, it missed the refractive index measured below the gap by 3% on average."}, "notes": ["In a magnet one shift for all transitions is crude, and those within an ion's own shell, which colour many such crystals, are missing. If p, d or f levels of Cm form a band edge, spin–orbit coupling mixes them, which can brighten a weak or forbidden transition, though not one that parity forbids, and can shrink the spread between polarisations. r²SCAN misplaces the f levels of Cm, so the transitions from or to them are unreliable.", "Spin–orbit coupling, which is left out, narrows the band gap by an estimated 0.88 eV, and may move the onsets by as much.", "The onsets share the error of HSE06's gap. We have no test on such magnets, and in our tests on four magnetic dioxides of actinides HSE06 missed the measured gap by 0.3 eV on average.", "The remaining notes are on the crystal's structure and ground state.", "Nearly all the compounds of Cm and Ra from which the hull is built are copies of like elements' compounds, so a missing competing phase is likelier than usual.", "The gap of a halide in r²SCAN is typically 25 to 35% too narrow, by our tests.", "With spin–orbit coupling a gap in r²SCAN is usually too narrow, so it needn't be nearer the real one than the gap without.", "r²SCAN can choose the wrong magnetic order, or give one to a crystal that really has none."], "structure": {"cell": {"a": 7.254, "b": 10.93, "c": 4.417, "beta": 100.07}, "sites": [["Ra", "2a", 0, 0, 0], ["Cm", "4h", 0, 0.324, 0.5], ["F", "4g", 0, 0.2556, 0], ["F", "4i", 0.3887, 0, 0.2175], ["F", "8j", 0.1859, 0.139, 0.5597]], "relaxed_in": "r²SCAN", "starting_structure": "a guess, made by putting other elements into another crystal's structure, with its cell estimated from like compounds, by learned potentials and a fit to DFT's volumes"}, "values": {"refractive_index_at_long_wavelengths": 1.59, "electronic_permittivity": 2.54, "refractive_index_at_589_nm": 1.6, "refractive_index_at_589_nm_by_polarisation": {"at 35° from c": 1.6, "at 25° from a": 1.6, "along b": 1.61}, "birefringence_at_long_wavelengths": 0.016, "birefringence_at_589_nm": 0.017, "abbe_number": 95, "onset_of_direct_absorption_at_1_per_μm_eV": 7.17, "onset_above_band_gap_eV": 0.19, "onset_of_direct_absorption_at_10_per_μm_eV": 7.47, "direct_absorption_at_589_nm_per_μm": 0, "efficiency_of_an_ideal_solar_cell_0.5_μm_thick_by_direct_absorption_percent": 0.0}, "ground_state": {"method": "r²SCAN", "program": "dft", "energy_above_hull_meV_per_atom": 8, "magnetic_order": "antiferromagnetic"}, "notes_on_the_results": {"notes": ["Every transition is moved up by 2.23 eV, which makes the least direct gap 7.03 eV, as in HSE06. The band gap in HSE06 is 6.98 eV, and without phonons nothing is absorbed between the two.", "The transition across r²SCAN's least direct gap is forbidden or nearly so: its Kane energy 2|p|²/m is under 0.01 eV. No transition at that point up to 3.0 eV higher has a mean Kane energy of 1 eV.", "Some polarisation reaches 1 per μm at 7.12 eV, and at 7.29 eV all of them do, a spread of 0.16 eV. The first polarisation lies along b and the last at 4° from a, 90° apart. In between, the strongest absorption falls back to 1.3 per μm, at 7.26 eV.", "Up to 14 eV, the mean ε₂, smoothed by 0.1 eV, has peaks of 0.33 at 7.5 eV, 0.97 at 9.0 eV and 1.9 at 10.0 eV."]}, "run_times": {"this_property": ["HSE06 single point with band energies (22 atoms, 12 k-points, bands at 5 k-points, spin-polarised): 6.0 min on 32 vCPUs (Intel Xeon).", "r²SCAN single point with independent-particle optics, 2 runs (22 atoms, 120 k-points, spin-polarised): 92 s (1 k-point for the optics, 102 empty bands) and 27 min (130 empty bands, k·p interpolation between the k-points) on 16 vCPUs (Intel Xeon).", "Together these used 11 vCPU-hours."]}}